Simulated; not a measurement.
{"formula": "Np2Rh2In", "space_group": "P4/mbm", "property": "Mössbauer parameters", "of": {"nucleus": "237Np"}, "method": {"name": "r²SCAN", "program": "dft", "known_error": "In our tests its isomer shifts missed 6 measured ones by 6 mm/s on average, of a range of 92."}, "notes": ["The parameters are for atoms at rest. They are calculated with harder PAW data than usual. Velocities are for the γ ray of 59.54 keV. The coupling is eQVzz, for the ground level's tabulated quadrupole moment Q of +3886 mb (Stone, IAEA, INDC(NDS)-0833, 2021).", "The isomer shift is against NpAl₂, from the density at the nucleus by a straight line that is fitted to the measured shifts of 6 sites. So few sites, of which only one is in a metal, make the known error itself unsure. The one of Np(VI) was missed by 16 mm/s when it was left out of the fit. We haven't compared this nucleus's calculated couplings with measured ones.", "Spin–orbit coupling is left out, which can move the gradients at and beside Np and In. In our tests it moved some heavy elements' by next to nothing, and Bi's in Bi₂Se₃ by over half.", "The gradients are those of the magnetic state, whose order, uneven filling of the orbitals or slight distortion can give a site a gradient or an asymmetry that the structure's symmetry forbids.", "The remaining notes are on the crystal's structure and ground state.", "A partly filled 5f shell has several states in r²SCAN, and a calculation can end in one that is up to 0.1 eV per atom above the lowest, with another gap and another ranking of the magnetic orders. In our tests, r²SCAN's volumes for metals with moments on uranium, plutonium or americium ran from 6% too small to 15% too large.", "The ground state's moments on neptunium are the spins alone, without the orbital moments that spin–orbit coupling brings. The real moments on neptunium, and their order, may be quite different, and in many such metals they vanish.", "DFT can miss strong correlation in the 5f bands of neptunium, so the real states at the Fermi level may be quite different.", "r²SCAN can give a metal moments that are too large, or that the real one lacks, and can choose the wrong order."], "caution": "The crystal's structure or ground state is in some doubt; see the notes after the results.", "structure": {"cell": {"a": 7.533, "c": 3.774}, "sites": [["Np", "4g", 0.167, 0.667, 0], ["Rh", "4h", 0.3627, 0.8627, 0.5], ["In", "2b", 0, 0, 0.5]], "relaxed_in": "r²SCAN", "starting_structure": "a calculated one from the Materials Project"}, "values": {"sites": {"Np": {"isomer_shift_mm_per_s": -7, "quadrupole_coupling_mm_per_s": null}}}, "ground_state": {"method": "r²SCAN", "program": "dft", "energy_above_hull_meV_per_atom": 0, "magnetic_order": "antiferromagnetic"}, "notes_on_the_results": {"notes": ["At Np the calculation gives a quadrupole coupling eQVzz of +34.94 mm/s, from Vzz = +17.9 at right angles to c and η = 0.71, with Vzz in 10²¹ V/m².", "No quadrupole coupling is given as a value, since the f shell may be partly filled, and this calculation can't be relied on for which of its orbitals are filled.", "No hyperfine field is given, since at Np it usually comes mostly from the 5f electrons' orbital moment, which needs spin–orbit coupling.", "The remaining notes are on the crystal's structure and ground state.", "In its magnetic order, a distortion shifts atoms by up to 0.07 Å, which is averaged out in the structure that is given."]}, "run_times": {"this_property": ["r²SCAN single point with electric field gradients, 2 runs (20 atoms, spin-polarised, 800 eV cutoff): 4.8 min (256 k-points) and 19 min (500 k-points) on 16 vCPUs (AMD EPYC)."]}}